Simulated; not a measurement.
{"formula": "Sr6Sc2Al4O15", "space_group": "C2", "property": "point defect", "of": {"defect": "interstitial H"}, "method": {"name": "r²SCAN supercell at one k-point, searched from several starting structures in PBEsol, corrected for its size, and set against HSE06's band edges", "program": "VASP 6.6.1, with our DFT code for the band edges and the permittivity, and pydefect 0.10.1 for the correction", "known_error": "Hydrogen's levels were 0.07 eV from measured ones on average in eight semiconductors, though in wide gaps it came out deep where a shallow state is also seen; formation energies were 0.5 eV off for Schottky and Frenkel pairs, nearly all in halides, and a like calculation of neutral oxygen vacancies was 0.8 eV off."}, "notes": ["Charges from +1 to −1 were calculated, in a supercell of 108 atoms whose images lie 11.7 Å apart. There, at one mean-value k-point, away from Γ, VASP relaxed eleven defect structures with PBEsol, and then, with r²SCAN, the best at each charge that the defect held. A relaxation stops, often at its first step in the second functional, once it is predicted to gain under 4 meV more in the first or 8 meV in the second, and that gain is counted. One that runs out of steps may have up to 50 meV left. The size correction (after Kumagai and Oba) uses a static permittivity of 13.2 to 18.2 by axis.", "Only its likeliest places were calculated, so a lower one may have been missed. Only the nearest neighbours are listed, so longer bonds may be left out. HSE06 often makes so wide a gap too narrow, by a few tenths of an eV or, in the widest, by over 2 eV, so levels may lie further from one edge or both than is given, and one just inside the true gap may be missed. The edges' error also passes into the formation energies of charged states, and of those with a shallow or localised carrier.", "The remaining notes are on the crystal's structure and ground state.", "The gap in r²SCAN is typically 20 to 30% too narrow, by our tests."], "structure": {"cell": {"a": 17.215, "b": 5.626, "c": 7.559, "beta": 91.33}, "sites": [["Sr", "2a", 0, 0, 0], ["Sr", "2b", 0, 0.9401, 0.5], ["Sr", "4c", 0.1621, 0.5464, 0.9722], ["Sr", "4c", 0.1736, 0.5268, 0.4983], ["Sc", "4c", 0.1583, 0.0263, 0.2489], ["Al", "4c", 0.0153, 0.5007, 0.2283], ["Al", "4c", 0.1923, 0.0352, 0.7552], ["O", "2a", 0, 0.4846, 0], ["O", "4c", 0.0549, 0.2225, 0.2779], ["O", "4c", 0.0707, 0.6064, 0.6894], ["O", "4c", 0.0874, 0.7222, 0.2537], ["O", "4c", 0.1401, 0.03, 0.9535], ["O", "4c", 0.1616, 0.0296, 0.5303], ["O", "4c", 0.2383, 0.3012, 0.2278], ["O", "4c", 0.2472, 0.3006, 0.7664]], "relaxed_in": "r²SCAN", "starting_structure": "a guess, made by putting other elements into another crystal's structure, and relaxing or resizing it with learned potentials"}, "values": {"host_band_gap_eV": 5.78, "stable_charges": [1, -1], "transition_levels": [{"charges": "+1/-1", "above_valence_band_eV": 3.54, "below_conduction_band_eV": 2.23}], "formation_energy_with_fermi_level_at_valence_band_top_eV": {"+1": -2.08, "-1": 5.0}, "formation_energy_with_fermi_level_in_mid_gap_eV": 0.8, "growth_for_these_energies": {"favours_the_defect": "most", "chemical_potentials_from_elements_at_0_K_eV": {"H": -0.71}, "in_equilibrium_with": ["H₂ gas at 1000 K and 1 bar"]}}, "ground_state": {"method": "r²SCAN", "program": "our DFT code", "energy_above_hull_meV_per_atom": 0, "magnetic_order": "none"}, "notes_on_the_results": {"notes": ["Aligned by the mean electrostatic potential, HSE06's valence-band top lies 0.77 eV below r²SCAN's, and its conduction-band bottom 0.20 eV above r²SCAN's, whose gap is 4.81 eV with the supercell's settings. Unless it is said below, a deep level stays put while those edges move, so its depth changes by that edge's shift.", "The level (+1/−1) takes more than one electron at once (negative U), and there the charge 0 lies 1.37 eV higher.", "At a charge of +1, it has 1 O at 1.01 Å. At a charge of −1, it has 2 Al at 1.80 to 2.57 Å and 2 Sr at 2.58 to 2.62 Å.", "With the Fermi level at the valence-band top, the formation energy is 2.83 eV at a charge of 0. By these runs that charge is never stable.", "H₂ is taken as no richer than at 1000 K and 1 bar, and all else is at 0 K. Steam and hydrogen's other gaseous compounds are counted only as solids at 0 K, so in a crystal that hydrogen reduces easily the true formation energy is higher. With the Fermi level less than 2.08 eV above the valence-band top, or less than 0.78 eV below the conduction-band bottom, its energy is below zero, so it would form until it had pushed the Fermi level back."]}, "run_times": {"this_property": ["Our DFT code, r²SCAN single point (27 atoms, 24 k-points): 25 s on 4 vCPUs (Intel Xeon).", "Our DFT code, HSE06 single point with band energies (27 atoms, 15 k-points, bands at 2 k-points): 97 s on 16 vCPUs (Intel Xeon).", "Our DFT code, r²SCAN single point with band energies (27 atoms, 50 k-points, bands at 4 k-points): 13 s on 16 vCPUs (Intel Xeon).", "Our DFT code, r²SCAN DFPT Γ-point phonons, permittivity and Born charges with their ground state (27 atoms, 24 k-points, further k-points of its own for the field's response): 82 s on 16 vCPUs (Intel Xeon).", "pydefect, finite-size charge corrections, 11 runs: 2 to 4 s each on 4 vCPUs (Intel Xeon), summing to 28 s.", "Its runs, timed or not, include those on the perfect crystal, and any on an element, but not those behind its hull of competing phases."]}}